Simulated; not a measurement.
{"material": "amorphous SiO₂/largely crystalline HfO₂ with an oxide layer of 75% Sr and 25% Ti", "family": "dipole layers between amorphous silica and largely crystalline hafnia", "design": {"dopant": "Ti", "codopant": "Sr", "share": 75}, "added_cations_1e14_per_cm2": {"Sr": 5.44, "Ti": 1.81}, "method": "Learned potentials made this structure. NEP89 quenched the two films, and PET-MAD relaxed them, and then, with every mass set to 25 u, melted the middle of the stack at 5000 K, held it at 3200 K for 4.5 ps, cooled it to 1400 K in 9 ps and then to 100 K, and relaxed it. r²SCAN at 500 eV (PAW, Γ point, dipole correction) then relaxed it for up to 12 steps, towards 0.12 eV/Å. Atoms tagged 0 stayed where the potentials put them, and those tagged 2 moved as one body. The undoped stacks' and crystalline oxides' values were calculated beforehand in the DFT code, with the same PAW files. A threshold shift is the vacuum step of a blank, which is the same stack with a layer of HfO₂, less this stack's.", "check_against_measurements": "This method missed its check: for six elements, differences between mean shifts were 0.32 V off, where 0.25 was allowed and predicting no change gives 0.44. That supports a large change's direction, and not its size. The other quantities are unchecked. Measured with Sr alone, in other stacks: the most negative of five caps of unknown dose (Kirsch et al., Applied Physics Letters, 2008), whose shifts were 0.25 to 0.6 V in size (Sivasubramani et al., VLSI Symposium 2007). Measured with Ti alone, in other stacks: about +0.25 V for 1 nm of its oxide (Maeng et al., Applied Physics Letters 96, 082905, 2010).", "limits": "There is no silicon channel, gate metal or fixed charge, and the layer was put at the interface by hand. The potentials have no explicit long-range electrostatics. PET-MAD's energies favour large dipoles more than r²SCAN's do, so it probably exaggerates differences between layers. The slab's free faces can set its gap. The melt's height is fixed by an assumed volume for each oxide, which the added thickness mostly repeats.", "note": "This is one small glass. Its step scatters from glass to glass by 0.6 to 1.2 V, depending on the layer, so only the mean of many is a prediction. A state's shares are as the DFT code divides it among the atoms, and another division would give other shares.", "zero_of_the_shifts": "The blank only adds HfO₂ to HfO₂, which should shift nothing, yet its vacuum step lies 0.26 ± 0.05 V from that of the stack with no layer, for an unknown cause. So the zero of these shifts is unsure by about that much, and those from the blank were mostly more negative than the measured ones.", "threshold_shift_of_all_cells_V": {"mean": -0.927, "standard_error": 0.08, "cells": 128, "mean_from_the_stack_with_no_layer": -0.662}, "r2SCAN": {"vacuum_step_hafnia_less_silica_eV": -0.189, "slab_gap_eV": 2.503, "highest_filled_state_shares": {"O": 0.93, "Si": 0.0, "Hf": 0.0, "Sr": 0.06, "Ti": 0.0}, "lowest_empty_state_shares": {"O": 0.2, "Si": 0.01, "Hf": 0.03, "Sr": 0.01, "Ti": 0.76}, "threshold_shift_V": -0.585, "largest_force_left_eV_per_angstrom": 0.103, "dopants": {"Sr": {"effective_coordination_number": 4.51, "oxygen_bond_angstrom": 2.507, "share_of_its_oxygens_on_Si": 0.48, "share_of_its_oxygens_on_Hf": 0.61}, "Ti": {"effective_coordination_number": 4.31, "oxygen_bond_angstrom": 1.902, "share_of_its_oxygens_on_Si": 0.33, "share_of_its_oxygens_on_Hf": 0.67}}, "Si_O_Si_bridges": 42, "oxygens_on_one_Si": 12, "O_O_bonds": 0}, "structure_from_the_learned_potentials": {"cell_angstrom": [10.5, 10.5, 29.0], "elements": "O O O O O O Si O O O O Si O Si O O O O O O Si Si O O O Si O O Si Si O O Si O O O Si Si O O O Si O Si O Si O O O O O Si Si Si O O Si Si O Si O Si O Si O O O Si O O O Si O O O Hf O O O Hf Hf Hf O O O Hf Hf O O O O O O O O O O O Hf O O Hf O Hf O Hf O O Hf Hf O O Hf O O Hf Hf Hf O O O O O Hf Hf Hf O O O O O O Hf O O O Hf Hf O O Hf Hf O O O O Sr O Sr Sr Ti O O O Sr Ti O O O Sr O Sr", "tags": "100011010110110101000100011010111101001101001011100110001101101100100010121122221211212212122221111112212112212121122112222121111212211211122212111111111111111111", "positions_angstrom": [[0.976, 4.59, 13.933], [0.661, 9.747, 8.104], [6.392, 0.08, 5.839], [7.056, 6.276, 7.729], [7.343, 7.928, 10.543], [6.592, 4.381, 9.59], [3.548, 4.322, 8.35], [2.229, 2.035, 15.55], [1.014, 5.761, 5.481], [1.789, 8.306, 9.649], [5.164, 8.733, 12.978], [2.032, 4.522, 5.78], [4.012, 6.898, 11.594], [6.616, 9.219, 9.853], [0.21, 8.219, 5.986], [8.628, 2.044, 9.388], [8.786, 9.761, 6.828], [3.557, 5.44, 9.494], [6.623, 9.384, 8.253], [3.448, 2.837, 8.998], [7.683, 5.137, 8.659], [4.33, 8.498, 11.629], [4.848, 4.446, 7.381], [6.923, 8.059, 5.903], [3.56, 4.6, 5.128], [0.477, 8.065, 8.702], [4.811, 4.258, 11.483], [0.083, 6.417, 7.892], [2.224, 9.894, 10.07], [8.781, 2.547, 7.853], [5.089, 8.972, 10.281], [2.836, 2.683, 13.127], [5.246, 6.235, 16.287], [4.328, 7.442, 15.653], [0.452, 0.403, 5.725], [0.64, 2.872, 11.824], [10.4, 6.648, 6.282], [6.131, 1.59, 6.406], [2.308, 4.94, 11.777], [9.467, 7.194, 11.927], [1.228, 3.154, 5.331], [1.694, 3.765, 12.715], [7.602, 1.926, 6.965], [0.953, 1.858, 6.292], [9.625, 8.251, 9.512], [5.069, 4.354, 5.774], [8.679, 5.796, 9.756], [2.983, 9.448, 11.483], [6.891, 2.506, 11.394], [2.431, 1.623, 6.901], [10.278, 2.245, 7.346], [0.352, 1.27, 11.855], [7.979, 1.46, 10.753], [3.51, 1.493, 8.093], [5.62, 2.829, 5.454], [5.017, 1.381, 7.56], [8.834, 7.219, 10.494], [6.438, 4.103, 11.19], [8.871, 6.285, 5.796], [3.697, 5.386, 11.102], [1.037, 0.366, 10.653], [7.275, 6.494, 6.137], [7.087, 4.946, 12.347], [0.611, 5.675, 15.132], [2.263, 4.556, 7.392], [8.531, 4.134, 7.721], [7.212, 0.069, 10.504], [10.399, 9.663, 6.658], [6.222, 5.468, 5.382], [3.064, 0.186, 8.903], [1.47, 7.066, 15.065], [7.186, 9.444, 6.718], [5.505, 6.403, 17.904], [4.045, 10.275, 23.86], [7.394, 8.63, 19.001], [9.158, 7.675, 19.683], [9.282, 2.628, 21.858], [7.542, 7.835, 23.814], [7.547, 10.277, 23.863], [5.793, 3.876, 23.442], [4.057, 0.423, 18.381], [7.544, 1.217, 22.337], [9.422, 1.519, 18.055], [7.746, 1.323, 20.192], [4.043, 2.582, 23.81], [0.538, 0.188, 18.304], [4.048, 6.462, 22.336], [9.295, 0.098, 22.049], [2.187, 7.279, 17.929], [4.042, 5.025, 23.868], [4.492, 9.014, 19.41], [2.288, 2.622, 21.857], [0.548, 5.022, 23.872], [9.29, 7.876, 21.857], [5.797, 0.099, 22.045], [9.627, 6.71, 17.945], [0.338, 4.056, 19.499], [6.025, 0.446, 18.126], [2.066, 2.764, 19.778], [9.207, 8.706, 14.398], [6.774, 6.224, 15.642], [5.797, 9.127, 23.435], [5.79, 2.625, 21.854], [3.068, 3.45, 16.797], [7.543, 5.026, 23.872], [9.205, 2.745, 19.704], [7.914, 3.859, 18.839], [0.538, 2.58, 23.813], [9.292, 3.876, 23.447], [5.79, 7.453, 19.582], [5.796, 5.346, 22.052], [4.467, 2.363, 17.506], [7.544, 6.465, 22.342], [4.024, 6.592, 20.255], [8.812, 9.724, 16.928], [2.298, 9.124, 23.435], [0.548, 6.459, 22.34], [7.851, 0.042, 18.557], [9.547, 6.077, 15.212], [2.304, 7.871, 21.85], [7.537, 2.583, 23.815], [4.052, 7.832, 23.808], [9.296, 5.35, 22.06], [2.655, 8.077, 19.742], [4.044, 1.213, 22.335], [0.916, 5.703, 18.39], [0.656, 6.872, 20.138], [7.538, 6.514, 20.271], [0.524, 1.474, 20.208], [0.553, 7.83, 23.807], [4.465, 4.774, 15.991], [2.296, 5.344, 22.05], [9.295, 9.128, 23.44], [2.006, 1.744, 18.054], [9.791, 9.548, 19.406], [0.546, 10.271, 23.866], [8.464, 8.008, 15.994], [4.887, 9.369, 14.95], [4.521, 0.836, 14.355], [2.293, 0.096, 22.046], [0.544, 1.212, 22.339], [2.294, 3.875, 23.442], [1.002, 9.592, 16.647], [5.797, 7.874, 21.85], [3.848, 1.639, 20.119], [2.667, 9.453, 14.485], [0.728, 8.433, 13.085], [2.711, 4.354, 18.6], [5.7, 3.368, 19.477], [9.146, 0.715, 14.964], [2.69, 1.069, 14.18], [3.766, 9.723, 16.739], [9.212, 1.127, 11.781], [1.048, 4.838, 16.505], [7.33, 7.134, 13.21], [2.326, 8.517, 16.128], [2.181, 9.912, 19.18], [0.842, 0.64, 13.273], [6.743, 8.918, 15.37], [8.291, 4.342, 16.48], [7.749, 2.545, 15.105], [5.796, 3.04, 14.086]]}, "structure_after_r2SCAN": {"cell_angstrom": [10.5, 10.5, 29.0], "elements": "O O O O O O Si O O O O Si O Si O O O O O O Si Si O O O Si O O Si Si O O Si O O O Si Si O O O Si O Si O Si O O O O O Si Si Si O O Si Si O Si O Si O Si O O O Si O O O Si O O O Hf O O O Hf Hf Hf O O O Hf Hf O O O O O O O O O O O Hf O O Hf O Hf O Hf O O Hf Hf O O Hf O O Hf Hf Hf O O O O O Hf Hf Hf O O O O O O Hf O O O Hf Hf O O Hf Hf O O O O Sr O Sr Sr Ti O O O Sr Ti O O O Sr O Sr", "tags": "100011010110110101000100011010111101001101001011100110001101101100100010121122221211212212122221111112212112212121122112222121111212211211122212111111111111111111", "positions_angstrom": [[0.961, 4.479, 13.905], [0.661, 9.747, 8.104], [6.392, 0.08, 5.839], [7.056, 6.276, 7.729], [7.343, 7.909, 10.519], [6.591, 4.375, 9.579], [3.548, 4.322, 8.35], [2.155, 1.893, 15.517], [1.014, 5.761, 5.481], [1.811, 8.286, 9.61], [5.163, 8.688, 12.945], [2.032, 4.522, 5.78], [3.953, 6.863, 11.608], [6.592, 9.191, 9.849], [0.21, 8.219, 5.986], [8.613, 2.015, 9.373], [8.786, 9.761, 6.828], [3.566, 5.432, 9.496], [6.623, 9.384, 8.253], [3.448, 2.837, 8.998], [7.683, 5.137, 8.659], [4.308, 8.455, 11.614], [4.848, 4.446, 7.381], [6.923, 8.059, 5.903], [3.56, 4.6, 5.128], [0.484, 8.058, 8.693], [4.82, 4.238, 11.48], [0.083, 6.417, 7.892], [2.225, 9.872, 10.055], [8.781, 2.547, 7.853], [5.067, 8.895, 10.252], [2.839, 2.586, 13.126], [5.212, 6.113, 16.24], [4.295, 7.31, 15.577], [0.452, 0.403, 5.725], [0.645, 2.786, 11.798], [10.4, 6.648, 6.282], [6.131, 1.59, 6.406], [2.308, 4.845, 11.761], [9.462, 7.169, 11.911], [1.228, 3.154, 5.331], [1.7, 3.663, 12.699], [7.602, 1.926, 6.965], [0.953, 1.858, 6.292], [9.634, 8.249, 9.507], [5.069, 4.354, 5.774], [8.692, 5.793, 9.736], [2.981, 9.433, 11.47], [6.876, 2.474, 11.364], [2.431, 1.623, 6.901], [10.278, 2.245, 7.346], [0.328, 1.194, 11.832], [7.956, 1.426, 10.732], [3.51, 1.493, 8.093], [5.62, 2.829, 5.454], [5.017, 1.381, 7.56], [8.835, 7.211, 10.478], [6.443, 4.073, 11.179], [8.871, 6.285, 5.796], [3.685, 5.344, 11.108], [1.014, 0.322, 10.613], [7.275, 6.494, 6.137], [7.124, 4.906, 12.315], [0.575, 5.557, 15.099], [2.263, 4.556, 7.392], [8.531, 4.134, 7.721], [7.154, 0.049, 10.507], [10.399, 9.663, 6.658], [6.222, 5.468, 5.382], [3.064, 0.186, 8.903], [1.444, 6.94, 15.048], [7.186, 9.444, 6.718], [5.463, 6.338, 17.847], [4.02, 10.184, 23.825], [7.361, 8.551, 19.006], [9.127, 7.575, 19.653], [9.257, 2.537, 21.823], [7.517, 7.744, 23.779], [7.522, 10.186, 23.828], [5.768, 3.785, 23.407], [4.013, 0.298, 18.358], [7.519, 1.126, 22.302], [9.412, 1.411, 18.016], [7.722, 1.254, 20.152], [4.018, 2.491, 23.774], [0.526, 0.091, 18.294], [4.023, 6.371, 22.302], [9.27, 0.007, 22.014], [2.162, 7.169, 17.888], [4.017, 4.934, 23.833], [4.457, 8.907, 19.377], [2.263, 2.531, 21.822], [0.523, 4.931, 23.837], [9.265, 7.785, 21.822], [5.772, 0.008, 22.01], [9.599, 6.639, 17.888], [0.328, 3.962, 19.482], [5.993, 0.373, 18.158], [2.05, 2.674, 19.749], [9.186, 8.596, 14.406], [6.743, 6.087, 15.608], [5.772, 9.036, 23.4], [5.765, 2.534, 21.819], [3.021, 3.317, 16.76], [7.518, 4.936, 23.837], [9.207, 2.65, 19.664], [7.937, 3.761, 18.772], [0.513, 2.489, 23.778], [9.267, 3.786, 23.412], [5.763, 7.347, 19.545], [5.771, 5.255, 22.018], [4.428, 2.218, 17.409], [7.52, 6.374, 22.307], [3.997, 6.495, 20.22], [8.736, 9.608, 16.894], [2.273, 9.033, 23.4], [0.523, 6.368, 22.305], [7.828, -0.057, 18.534], [9.512, 5.961, 15.148], [2.279, 7.78, 21.815], [7.512, 2.492, 23.78], [4.027, 7.742, 23.773], [9.271, 5.259, 22.025], [2.628, 7.962, 19.715], [4.019, 1.122, 22.3], [0.883, 5.598, 18.351], [0.631, 6.766, 20.093], [7.512, 6.416, 20.23], [0.509, 1.376, 20.167], [0.528, 7.739, 23.772], [4.417, 4.66, 15.96], [2.271, 5.253, 22.015], [9.27, 9.037, 23.405], [1.989, 1.643, 18.025], [9.767, 9.44, 19.364], [0.521, 10.18, 23.831], [8.452, 7.871, 15.996], [4.866, 9.237, 14.936], [4.478, 0.711, 14.35], [2.268, 0.005, 22.011], [0.518, 1.121, 22.304], [2.269, 3.784, 23.408], [0.964, 9.471, 16.632], [5.772, 7.783, 21.815], [3.818, 1.53, 20.074], [2.63, 9.335, 14.47], [0.705, 8.346, 13.109], [2.683, 4.241, 18.547], [5.748, 3.113, 19.401], [9.098, 0.589, 14.959], [2.658, 0.935, 14.162], [3.745, 9.587, 16.717], [9.19, 1.069, 11.744], [0.974, 4.713, 16.474], [7.334, 7.055, 13.207], [2.291, 8.394, 16.128], [2.154, 9.799, 19.161], [0.804, 0.532, 13.235], [6.707, 8.775, 15.35], [8.274, 4.207, 16.411], [7.666, 2.398, 15.084], [5.703, 2.91, 14.082]]}, "run_times": ["melt and quench of 2 cells with the learned potential PET-MAD, 64 runs (162 atoms): 2,042 to 5,028 s each on 4 vCPUs (AMD EPYC, Intel Xeon).", "r²SCAN relaxation, 128 runs (162 atoms): 118 to 1,230 s each on 16 vCPUs (AMD EPYC, Intel Xeon).", "HSE06 single point, 4 runs (162 atoms): 370 to 527 s each on 16 vCPUs (AMD EPYC)."]}